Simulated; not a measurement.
{"formula": "CuGa2O(SeO3)3", "space_group": "Pmna", "property": "Bader charges", "method": {"name": "r²SCAN+U (U = 3 eV on Cu), with Bader's analysis of the density", "program": "our DFT code", "known_error": "In our tests on over 100 crystals, our DFT code's and VASP's mean charges of an element differed by 0.01 e in the median, and by about 0.3 e at most, in perchlorates, where our DFT code's match a calculation with all the electrons."}, "notes": ["Sites are numbered by element in the order of the structure's list, and are given only where an element's atoms differ by 0.05 e or more.", "A Bader charge is not an oxidation state: in a salt it's usually smaller, and in an alloy it also counts how the atoms share the space.", "Our own script averages the atoms' charges, and gives any maximum of the density on a bond between two like atoms of a non-metal or metalloid to those atoms.", "The remaining notes are on the crystal's structure and ground state.", "In our tests on ten oxides and oxychlorides of divalent Cu, the gap in r²SCAN with a U missed measured ones by 0.4 eV on average, and was from 1.0 too narrow to 0.4 too wide.", "r²SCAN+U can choose the wrong magnetic order, or give one to a crystal that really has none."], "caution": "The crystal's structure or ground state is in some doubt; see the notes after the results.", "structure": {"cell": {"a": 6.598, "b": 9.751, "c": 13.107}, "sites": [["Cu", "4g", 0.25, 0.1676, 0.25], ["Ga", "4g", 0.25, 0.7213, 0.25], ["Ga", "4h", 0, 0.5061, 0.1241], ["Se", "4h", 0, 0.0514, 0.6207], ["Se", "4h", 0, 0.1955, 0.0313], ["Se", "4h", 0, 0.4231, 0.3678], ["O", "4h", 0, 0.0479, 0.2705], ["O", "4h", 0, 0.3339, 0.7967], ["O", "4h", 0, 0.3683, 0.2417], ["O", "4h", 0, 0.3757, 0.0155], ["O", "8i", 0.1979, 0.4641, 0.6318], ["O", "8i", 0.2013, 0.156, 0.6411], ["O", "8i", 0.2076, 0.1777, 0.106]], "relaxed_in": "r²SCAN+U (U = 3 eV on Cu)", "starting_structure": "a calculated one from the Materials Project"}, "values": {"mean_charges_e": {"Cu": 1.29, "Ga": 2.04, "Se": 2.11, "O": -1.17}, "charges_of_unlike_sites_e": {"O1": -1.12, "O2": -1.29, "O3": -1.17, "O4": -1.18, "O5": -1.18, "O6": -1.17, "O7": -1.13}, "mean_basin_volumes_Å3": {"Cu": 9.7, "Ga": 7.4, "Se": 15.3, "O": 14.0}}, "ground_state": {"method": "r²SCAN+U", "program": "our DFT code", "energy_above_hull_meV_per_atom": 10, "magnetic_order": "antiferromagnetic", "kind_of_order_is_decided_in_this_method": false}, "notes_on_the_results": {"notes": ["The remaining notes are on the crystal's structure and ground state.", "The magnetic order is undecided, since the lowest states are too close to rank with confidence.", "The gap depends on the order: in r²SCAN+U and on the same k-points, another state, with a net moment of 1.0 μB per formula unit, has a gap that is 0.06 eV narrower."]}, "run_times": {"this_property": ["Our DFT code, r²SCAN+U single point with Bader charges (64 atoms, 48 k-points, spin-polarised): 5.8 min on 16 vCPUs (AMD EPYC)."]}}